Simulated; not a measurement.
{"formula": "NiSc7Br12", "space_group": "R-3", "property": "magnetic ordering temperature, exchange couplings and magnons", "method": {"name": "r²SCAN+rVV10 fit to collinear orders' energies, with a classical Monte Carlo", "program": "The DFT code and UppASD 6.0.2", "known_error": "On insulators in our tests, it came within a quarter of the measured ordering temperature for 8 of 17, and was mostly too high."}, "notes": ["These values belong to the calculated collinear order, which may well not be the real one, and another order would have others.", "The couplings are from the energies of collinear orders, with the relaxed crystal held. 6 runs were made, in cells of up to 40 atoms. The k-meshes have 18 to 27 points.", "The Curie–Weiss temperature is much rougher than an ordering temperature, and can have the wrong sign where couplings compete.", "With the same couplings, quantum spins S would have mean-field and Curie–Weiss temperatures (S + 1)/S times as large as these classical ones.", "An element's sites are numbered as they come in the structure.", "The remaining notes are on the crystal's structure and ground state.", "Without a U, the gap in r²SCAN+rVV10 of a compound with moments on an open d shell can be several times too narrow.", "r²SCAN+rVV10 can choose the wrong magnetic order, or give one to a crystal that really has none."], "caution": "Some of these results are doubtful; see the notes after them.", "values": {"curie_temperature_K": null}, "structure": {"cell": {"a": 13.79, "c": 9.422}, "sites": [["Ni", "3a", 0, 0, 0], ["Sc", "3b", 0, 0, 0.5], ["Sc", "18f", 0.0451, 0.1616, 0.8521], ["Br", "18f", 0.0213, 0.5861, 0.6607], ["Br", "18f", 0.0518, 0.1815, 0.3364]], "relaxed_in": "r²SCAN+rVV10", "starting_structure": "a calculated one from the Materials Project"}, "ground_state": {"method": "r²SCAN+rVV10", "program": "dft", "energy_above_hull_meV_per_atom": 0, "magnetic_order": "ferromagnetic", "kind_of_order_is_decided_in_this_method": false}, "notes_on_the_results": {"notes": ["The fit is too poor for any of the figures below to be given as a value. Such a misfit comes from couplings of more than two spins, from orbitals that are filled differently in different orders, or from longer couplings than could be fitted.", "They are fitted to E = −Σ J e·e over pairs of unit vectors, so a positive J favours parallel spins. There is 1 coupling, out to 8.6 Å, which takes in those of longer bonds. The fit misses the energies by 0.19 meV per spin, where those energies span 1.1 meV per spin. The spins are Sc1 1.0 μB, by the orders' net moments.", "The chief couplings in meV, each with the first atom's number of such neighbours: Sc1–Sc1 +0.15 (6 at 8.56 Å).", "All of one atom's couplings add up to: Sc1 +0.91 meV.", "In the model this order is stable against every small turn, so no spiral, canting or other order lies lower.", "In a classical Monte Carlo (UppASD) it orders at 2.5 K, against 3.5 K in mean field. The order's stiffness depends on distant couplings, which stand in for all longer ones, so the Monte Carlo's figure is rough. The Curie–Weiss temperature is +3.5 K.", "Magnons, by UppASD's linear spin-wave theory without anisotropy: their band is 3.6 meV wide, and the stiffness D of ħω = Dq² is 20 meV Å², the geometric mean of three principal values that run from 9.0 to 29. That is an exchange stiffness A of 0.02 pJ/m. But the long waves depend too much on distant couplings for that to be given as a value.", "The remaining notes are on the crystal's structure and ground state.", "The magnetic order is undecided, since the lowest states are too close to rank with confidence. The spins lie 8.6 Å or more apart and hardly couple, so they would be paramagnetic at all but the lowest temperatures."]}, "run_times": {"this_property": ["r²SCAN+rVV10 single point, 6 runs (40 atoms, spin-polarised): from 18 s (3×3×3 k-mesh) to 38 s (24 k-points) on 16 vCPUs (AMD EPYC), summing to 2.7 min.", "UppASD, classical Heisenberg Monte Carlo temperature scan with the model's ground state and spin waves (1 spin and 3 couplings per cell, supercells of some thousands of spins): 16 s on 16 vCPUs (Intel Xeon).", "Together these used 47 vCPU-minutes."]}}